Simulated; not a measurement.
{"material": "amorphous Sb₃₁Te₆₂Se₇", "family": "infrared chalcogenide glasses", "design": {"base": "Te", "second": "Se", "second_percent": 7, "third": "Sb", "third_percent": 31, "fourth": null, "fourth_percent": 0}, "nominal_atomic_percent": {"Sb": 31.0, "Se": 7.0, "Te": 62.0}, "method": "A learned potential (a NEP) cooled 6 melts of about 100 atoms (starting temperature 1200 K) at 0.7 to 6.3 K/ps, under 0.3 GPa, and another, PET-MAD, annealed them. r²SCAN+rVV10 then relaxed each glass's atoms and volume at 0 K. The melts were cooled under a load, which was chosen to bring six trial glasses near their measured densities. So fast a quench leaves more disorder than a real glass has, and the composition may really crystallise or unmix. The cells were relaxed in r²SCAN+rVV10 at one k-point, without spin, first by VASP and then more tightly by our DFT code, which moved a cell's atoms by up to 1.05 Å. The density, the neighbours, the spectrum and HSE06's levels are our DFT code's, of the cells as it left them. The moduli, the formation energy and any dielectric constant are VASP's, of the cells as VASP had left them. A cell counts as relaxed if no force is over 0.15 eV/Å. A learned potential proposes how the ions follow a strain or a field, and directions in which it slides are pinned. That can leave one cell's modulus a fifth too high. The moduli are Voigt's averages, an upper bound. Neighbours are counted within 0.4 Å of the sum of their covalent radii but not across four-membered rings, and their means are over the atoms. The mean bond length averages each kind of bond's median. The formation energy is from the elements' crystals and molecules, whose runs had their own cutoff and k-meshes, with no correction. The electrons' responses are plain r²SCAN's. The spectrum is our DFT code's, of independent electrons on a 2×2×2 mesh, with the empty bands raised by HSE06's shift. Tauc's line is fitted where α is 100,000 to 400,000 per cm. The index is at 1550 nm, from that spectrum alone. The index leaves out the defects' absorption, below the Tauc gap or under 0.25 eV in r²SCAN. From that cut up to the foot of the range of Tauc's fit, or to 0.2 eV above the cut if that is higher, ε₂ is capped by a curve of Tauc's form, (1 − cut/E)², which is scaled to meet the spectrum there, so that ε₂ falls to zero with no step. That shape is a choice. The index's standard error holds the cut and the cap still. A nearly gapless cell's index can be a fifth from the others'. The gap between a cell's HSE06 levels is left out where its gap at Γ in r²SCAN+rVV10 is under 0.25 eV, as such a cell may have a lower state with spin. In plain r²SCAN the mean gap of the cells whose HSE06 gaps are given is 0.48 eV at Γ, but 0.23 eV on the spectrum's mesh, so a gap at Γ can overstate a cell's band gap.", "check_against_measurements": {"summary": "Against measurements on chalcogenide films and glasses, this method's mean error, and its root-mean-square error in a change, were: density 3% low and 4% (32 cases, and 1 with no value); Young's modulus 14% low and 20% (32 cases); index 7% high and 11% (18 cases); dielectric constant κ 4% high and 24% (8 cases, and 2 with no value); Tauc gap 22% low and 29% (27 cases). Over amorphous materials of all sorts, they were 1% high and 2% for 50 bond lengths, and 1% high and 13% for 53 coordination numbers. Between like materials the Tauc gap did no better than predicting no change. There were too few cases to judge dielectric constant κ. No formation energy or thermal conductivity was compared. The check didn't have the cap on the spectrum, or our DFT code's relaxation, spectra and levels, so the errors with those are untested.", "properties": {"density": {"bar": "met", "least_change_taken_as_resolved": "10%"}, "Young's modulus": {"bar": "missed, with an error in a change of 20%, against a bar of 13% and 44% for predicting no change", "least_change_taken_as_resolved": "22%"}, "refractive index": {"bar": "missed, with an error in a change of 11%, against a bar of 3.5% and 22% for predicting no change", "least_change_taken_as_resolved": "13%"}, "mean bond length": {"bar": "missed, with an error in a change of 2.7% among films, against a bar of 2% and 22% for predicting no change", "least_change_taken_as_resolved": "4%"}, "mean coordination number": {"bar": "missed, with an error in a change of 13% (15% among films), against a bar of 10% and 69% for predicting no change", "least_change_taken_as_resolved": "17%"}}, "failed": {"Tauc gap, between like materials": "an error in a change of 29%, against a bar of 9% and 24% for predicting no change"}}, "density_g_per_cm3": {"mean": 5.813, "standard_error": 0.011, "cells": 6}, "youngs_modulus_gpa": null, "refractive_index": {"mean": 4.852, "standard_error": 0.042, "cells": 6}, "tauc_gap_ev": {"mean": 0.67, "standard_error": 0.023, "cells": 6}, "mean_coordination": {"mean": 2.58, "standard_error": 0.028, "cells": 6}, "mean_bond_length_angstrom": {"mean": 2.854, "standard_error": 0.003, "cells": 6}, "formation_energy_ev_per_atom": {"mean": 0.003, "standard_error": 0.002, "cells": 6}, "reuss_lower_bound_on_youngs_modulus_gpa": null, "neighbours": {"Sb": {"Sb": {"number": 0.054, "median_distance_angstrom": 2.939}, "Se": {"number": 0.495, "median_distance_angstrom": 2.652}, "Te": {"number": 2.839, "median_distance_angstrom": 2.9}}, "Se": {"Sb": {"number": 2.19, "median_distance_angstrom": 2.652}, "Te": {"number": 0.024, "median_distance_angstrom": 2.966}}, "Te": {"Sb": {"number": 1.419, "median_distance_angstrom": 2.9}, "Te": {"number": 0.796, "median_distance_angstrom": 2.816}}}, "spectrum": {"note": "Near and below the gap it includes the defect states that so fast a quench leaves. There one cell's transition can dominate, and so coarse a mesh can exaggerate it.", "photon_energy_ev": [0.2, 0.7, 1.2, 1.7, 2.2, 2.7, 3.2, 3.7], "epsilon_2": [0.0, 4.851, 9.725, 17.762, 22.449, 22.17, 18.355, 14.04]}, "each_cells_hse06_gap_between_levels_at_gamma_ev": [0.78, null, null, 0.866, 0.394, 0.683], "hse06_shift_of_the_spectrum_ev": 0.255, "each_cells_refractive_index": [4.756, 4.971, 4.952, 4.906, 4.789, 4.736], "notes_on_the_results": {"why_null": "Values of youngs_modulus_gpa and reuss_lower_bound_on_youngs_modulus_gpa that aren't known to be sound are left out.", "remarks": ["5 of the 6 melts showed Bragg peaks at first, and ended amorphous only when cooled again, faster.", "Cell 1 gave no response to a field. As VASP had left it, its gap in r²SCAN is under 0.25 eV, which is too narrow for a finite field.", "Cell 2 gave no response to a field. As VASP had left it, its gap in r²SCAN is under 0.25 eV, which is too narrow for a finite field.", "Cell 3 gave no response to a field. As VASP had left it, its gap in r²SCAN is under 0.25 eV, which is too narrow for a finite field.", "Cell 4 gave no response to a field. As VASP had left it, its Born charges missed their sum rule by over 0.1 e an atom, as a stalled run's can, and it is left out.", "HSE06's highest filled and lowest empty levels at Γ may be a defect's.", "HSE06's shift is how much further apart it puts the six levels on each side of the gap, on average, than r²SCAN does.", "Tauc's line is fitted to the cells' mean r²SCAN spectrum of independent electrons, raised by HSE06's shift, where α is 100,000 to 400,000 cm⁻¹.", "The cells that have a spectrum have a mean density of 5.813 g/cm³.", "These cells' mean spectrum absorbs at the index's wavelength (α is about 40,000 cm⁻¹, before any cap), so that figure is the real part.", "The index depends on the place and the shape of its cut. With a linear ramp from 0.2 eV below the cut to 0.2 eV above it, in place of the cap, it would be 4.840."]}, "run_times": ["melt and quench on a learned NEP in LAMMPS, and an anneal on PET-MAD-S 1.6, 6 runs (97 to 103 atoms): 1,046 to 1,377 s each on 4 vCPUs (AMD EPYC).", "r²SCAN+rVV10 relaxation in our DFT code, 6 runs (97 to 103 atoms): 88 to 393 s each on 8 vCPUs (AMD EPYC, Intel Xeon).", "r²SCAN optical spectrum and HSE06 levels in our DFT code, 6 runs (97 to 103 atoms): 137 to 374 s each on 16 vCPUs (AMD EPYC, Intel Xeon)."]}